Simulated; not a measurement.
{"formula": "Zr2Rh5In", "space_group": "Pbam", "property": "relaxed structure and formation energy", "method": {"name": "r²SCAN", "program": "dft", "known_error": "On alloys and other crystals with few anions or none in our tests, it missed measured formation enthalpies by 0.05 eV per atom and volumes by 1.5% on average. Its competing phases and elements may have used any of our builds. Put on one zero, their energies agreed within 0.13 meV per atom in nine of ten, but about one magnetic run in fifty ended in another state."}, "notes": ["A learned potential took the relaxation's first steps, and DFT finished it. No distortion of lower symmetry was looked for, except any that an order of spins or orbitals brings, so the crystal may be unstable against one.", "The hull is built from a list of measured and predicted phases of these elements, in the same method. Most of those were relaxed by a learned potential and then loosely by DFT, which in a few left the potential's cell as it was.", "In our tests the cohesive energies of 22 transition metals missed by 0.4 eV per atom on average, and a compound carries its elements' errors in proportion.", "The states at the Fermi level are averaged over about 0.1 eV.", "A label such as Rh1 counts that element's sites, in the structure's order.", "The formation energy is relative to ω-Zr (lower in r²SCAN than its usual form), fcc Rh and tetragonal In.", "Our list of phases has no other structure of this formula, so none was compared."], "values": {"formation_energy_eV_per_atom": -0.825, "energy_above_hull_meV_per_atom": 0, "cohesive_energy_eV_per_atom": 5.95, "band_gap_eV": 0.0, "states_at_fermi_level_per_eV_per_atom": 0.59, "unenhanced_sommerfeld_coefficient_mJ_per_K2_per_mol_of_atoms": 1.4, "density_g_per_cm3": 10.55, "volume_Å3_per_atom": 15.97, "magnetic_order": "none", "dimensions_of_bonding": 3, "is_polar": false, "nearest_neighbours_Å": {"Zr–Rh": 2.69, "Rh–In": 2.72, "Rh–Rh": 2.79}, "neighbours": {"Zr": "10 Rh at 2.69 to 2.92 Å and 2 In at 3.10 Å [cuboctahedron]", "Rh1": "6 Rh (2 at 2.79 and 4 at 2.92 Å), 4 Zr at 2.79 Å and 2 In at 2.79 Å [cuboctahedron]", "Rh2": "4 Zr (2 at 2.69 and 2 at 2.92 Å), 2 In at 2.72 Å and 6 Rh (2 at 2.84 and 4 at 2.92 Å) [cuboctahedron]", "Rh3": "4 Zr (2 at 2.75 and 2 at 2.80 Å), 7 Rh (3 at 2.79, 2 at 2.84 and 2 at 2.92 Å) and 1 In at 2.81 Å [cuboctahedron]", "In": "8 Rh (4 at 2.72, 2 at 2.79 and 2 at 2.81 Å) and 4 Zr at 3.10 Å [cuboctahedron]"}, "shortest_distances_of_other_pairs_Å": {"Zr–Zr": 3.72}, "lowest_mixture_of_other_formulas": [{"formula": "ZrRh3", "space_group": "Pm-3m", "share_of_atoms": 0.5, "formation_energy_eV_per_atom": -0.74, "structure_is_from": "the Materials Project"}, {"formula": "Rh2ZrIn", "space_group": "I4/mmm", "share_of_atoms": 0.5, "formation_energy_eV_per_atom": -0.85, "structure_is_from": "OQMD"}], "energy_above_that_mixture_meV_per_atom": -30}, "structure": {"cell": {"a": 5.586, "b": 11.124, "c": 4.111}, "sites": [["Zr", "4g", 0.1918, 0.1393, 0], ["Rh", "2b", 0, 0, 0.5], ["Rh", "4g", 0.2125, 0.3812, 0], ["Rh", "4h", 0.0505, 0.7509, 0.5], ["In", "2d", 0, 0.5, 0.5]], "relaxed_in": "r²SCAN", "before_relaxation": {"source": "a calculated one from the Alexandria database", "space_group": "Pbam", "cell": {"a": 5.634, "b": 11.211, "c": 4.152}, "sites": [["Zr", "4g", 0.1928, 0.1391, 0], ["Rh", "2b", 0, 0, 0.5], ["Rh", "4g", 0.2121, 0.3817, 0], ["Rh", "4h", 0.0505, 0.7515, 0.5], ["In", "2d", 0, 0.5, 0.5]]}}, "notes_on_the_results": {"notes": ["The relaxed crystal is itself among the listed phases, one from Alexandria.", "No lower state came from starting with parallel or opposed spins. The first, coarse run had moments, which died in the relaxation."]}, "run_times": {"relaxation_and_ground_state": ["The learned potential PET-MAD, first guess at the structure, which DFT may not use (16 atoms): 8 s on 4 vCPUs (AMD EPYC).", "r²SCAN single point, 2 runs (16 atoms): 17 s (140 k-points, light settings) and 30 s (32 k-points, spin-polarised) on 4 vCPUs (Intel Xeon).", "r²SCAN single point, 11 runs (16 atoms): from 8 s to 19 s (both of those: 140 k-points, spin-polarised, light settings) on 16 vCPUs (AMD EPYC), summing to 2.4 min.", "r²SCAN relaxation, 2 runs (16 atoms, 168 k-points, spin-polarised, 6 steps): 27 to 32 s each on 16 vCPUs (AMD EPYC).", "r²SCAN single point with band energies (16 atoms, 180 k-points, bands at 170 k-points): 17 s on 16 vCPUs (AMD EPYC).", "Together these used 63 vCPU-minutes."]}}